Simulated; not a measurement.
{"material": "A free film of rutile (P4₂/mnm) GeO2 with (110) faces, 2 layers of cations thick, at its crystal's own lattice, bare", "series": ["A free film of a compound in the phase rutile (P4₂/mnm) with (110) faces, 2 layers of cations thick, at its crystal's own lattice, bare. What changes is the compound.", "A free film of rutile (P4₂/mnm) GeO2 with (110) faces, at its crystal's own lattice, bare. What changes is the thickness."], "method": "Plane-wave PAW DFT in VASP 6.6.1, with static nuclei and a 600 eV cutoff, on a neutral periodic film of Ge4O8 with 14 Å of vacuum and a dipole correction. It was cut from the crystal's r²SCAN+rVV10 structure (indexed on a cell of 4.404, 4.404 and 2.875 Å at 90.0°, 90.0° and 90.0°), with a face of 2.875 × 6.228 Å at 90.0°. Energies are on a 3×3 k-mesh that is shifted off Γ. Levels are on a 6×4 one with Γ, which can miss a band's edge, and so are HSE06's energies, as differences from r²SCAN+rVV10's. One-shot HSE06 is HSE06's energy and levels on r²SCAN+rVV10's orbitals, without self-consistency. There is no vibrational energy, substrate or electrode. The learned potential PET-MAD, with an electrostatic term of ours, relaxed 147 arrangements of a face on 1 cut between the layers of cations, with the inside held, and then 10 whole films. With its steps, r²SCAN+rVV10 relaxed 1 structure. No larger cell was searched, and no other phase unless the film fell into it. Every atom was free, with no symmetry. The other functionals' values are single points on that structure and on its crystal's. By our own marks, a film keeps its phase if at most a twentieth of its middle layers' bonds break, as few are new, and as vectors they lie within 0.35 Å of the crystal's on average. A bond that moves by over 1.2 Å counts as broken.", "known_errors": ["r²SCAN+rVV10's bare surface energies, as means over Wulff shapes, against 17 measured on oxides, nearly all by calorimetry on powders: 28% off on average (our mark is 25%), and 7 are too large in size; the changes between them are 79% off (mark 50%), and 37 of 49 go the right way. This missed our marks. The measurements disagree too: monoclinic ZrO2 has 3.45 J/m² by its heat of solution (Radha et al., 2009), and 1.93 by that of adsorbing water (Drazin and Castro, 2015).", "r²SCAN+rVV10's shifts of the outer atoms, against 18 from diffraction on TiO2, Al2O3, MgO and ZnO: 64% off on average (our mark is 40%), and 12 are too large in size; 16 of 18 have the right sign. This missed our marks.", "The crystals' ionisation energies in HSE06, one-shot or self-consistent, against 9 from photoemission on oxides and GaN: 7% off on average (our mark is 10%), and 3 are too large in size; the changes between them are 71% off (mark 50%), and 24 of 27 go the right way. This missed our marks.", "A search with twice the effort, from another seed, found a lower form, by over 0.02 J/m², in 0 of 40 bare films that keep their phase. The largest gain was 0.00 J/m², or 0% of their mean surface energy.", "The records give the forms so found, but a film with no such start may have missed as much.", "In PBEsol, Quantum ESPRESSO's energies for each area differ from VASP's by 1.1% on average, in 82 of our bare films.", "On average over the 15 of our bare GeO2 films that had both, one-shot HSE06 differs from self-consistent HSE06 by 0.5% in the energy for each area, +0.01 eV (+0.1%) in the ionisation energy and -0.02 eV (-0.6%) in the gap."], "thickness_at_the_crystal's_density_nm": 0.62, "r²SCAN+rVV10_phase": "Of the 18 bonds that its middle has as cut, it has broken 0, and it has made 0 new. As vectors they lie 0.26 Å from the crystal's. The coordination there is 5.2. So it keeps its phase.", "energies": {"about": "The film's energy over that of its crystal, for the area of its two faces, so it's their mean.", "surface_energy_J_per_m2": {"r²SCAN+rVV10": 1.214, "r²SCAN": 0.958, "PBEsol": 0.811, "LDA": 1.096, "one-shot HSE06": 0.822, "HSE06": 0.817, "spread_as_percent_of_the_main_value": 33}, "the_compound's_usual_phase": "rutile (P4₂/mnm)", "the_film's_energy_over_that_phase's_crystal_meV_per_cation": {"r²SCAN+rVV10": 678.1, "r²SCAN": 535.6, "PBEsol": 453.1, "LDA": 612.4, "one-shot HSE06": 459.4, "HSE06": 456.7}}, "r²SCAN+rVV10_stress": {"about": "The film's stress beyond its crystal's, as the mean of its two faces. It's positive where a face would shrink, and x is along the cell's first axis.", "surface_stress_N_per_m": {"xx": 4.89, "yy": -0.38, "xy": 0.0}}, "levels_eV": {"the_top's_vacuum_over_the_bottom's": {"r²SCAN+rVV10": 0.0, "r²SCAN": 0.0, "PBEsol": 0.0, "LDA": 0.0, "HSE06": 0.0}, "about_the_edges": "Against the vacuum beside each face. The film's own edges are its last filled and first empty levels, wherever in the film they lie. The crystal's edges are those of the bulk, placed by the mean potential at the middle layers' cations, so they leave out surface states and confinement.", "the_film's_own_edges": {"r²SCAN+rVV10": {"top": {"ionisation_energy": 8.46, "electron_affinity": 5.93}, "bottom": {"ionisation_energy": 8.46, "electron_affinity": 5.93}, "gap": 2.53}, "one-shot HSE06": {"top": {"ionisation_energy": 9.35, "electron_affinity": 5.64}, "bottom": {"ionisation_energy": 9.35, "electron_affinity": 5.65}, "gap": 3.71}, "HSE06": {"top": {"ionisation_energy": 9.34, "electron_affinity": 5.62}, "bottom": {"ionisation_energy": 9.35, "electron_affinity": 5.62}, "gap": 3.72}}, "the_crystal's_edges": {"r²SCAN+rVV10": {"top": {"ionisation_energy": 8.27, "electron_affinity": 5.8}, "bottom": {"ionisation_energy": 8.27, "electron_affinity": 5.8}, "gap": 2.46}, "one-shot HSE06": {"top": {"ionisation_energy": 9.14, "electron_affinity": 5.46}, "bottom": {"ionisation_energy": 9.15, "electron_affinity": 5.47}, "gap": 3.68}, "HSE06": {"top": {"ionisation_energy": 9.18, "electron_affinity": 5.45}, "bottom": {"ionisation_energy": 9.19, "electron_affinity": 5.45}, "gap": 3.73}}}, "r²SCAN+rVV10_structure": {"about": "Coordinations are Hoppe's effective ones, with their weighted bond lengths. An anion's charge is Bader's, with its hydrogens'. A face's anions are those down to 1.2 Å under its outer layer of cations.", "space_group_within_0.05_A": "Pmma", "its_cut_leaves_two_like_faces": true, "the_crystal": {"coordination": 6.0, "bond_A": 1.887, "bader_charge_e": 2.6, "anions": ["4 O on 3 cations at 1.89 Å, -1.30 e"]}, "layers_of_cations_from_the_top": {"coordination": [5.2, 5.2], "bond_A": [1.872, 1.872], "bader_charge_e": [2.51, 2.51]}, "spacings_between_them_A": [3.18], "their_changes_from_the_crystal's_percent": [2.1], "each_face's_anions_and_any_foreign_ones_inside": {"top": ["1 O on 2 cations at 1.78 Å, -1.21 e", "3 O on 3 cations at 1.92 Å, -1.27 e"], "bottom": ["1 O on 2 cations at 1.78 Å, -1.21 e", "3 O on 3 cations at 1.92 Å, -1.27 e"]}, "cell_A": [[2.875, 0.0, 0.0], [0.0, 6.228, 0.0], [0.0, 0.0, 19.8]], "fractional_positions": {"O": "0.0143 0.0035 0.6477; 0.5144 0.3168 0.5846; 0.5144 0.6907 0.5843; 0.0143 0.0040 0.5237; 0.0143 0.5030 0.4763; 0.5144 0.8163 0.4157; 0.5144 0.1902 0.4154; 0.0141 0.5034 0.3523", "Ge": "0.5142 0.0037 0.5944; 0.0145 0.5036 0.5662; 0.0145 0.0034 0.4338; 0.5140 0.5032 0.4056"}}, "run_times": ["a crystal's r²SCAN+rVV10 relaxation in VASP, with steps from PET-MAD, 2 runs (6 to 12 atoms): 347 to 884 s each on 16 vCPUs (AMD EPYC).", "a search of the faces with the learned potential PET-MAD, 2 runs (12 atoms): 83 s each on 16 vCPUs (Intel Xeon).", "a film's r²SCAN+rVV10 relaxation in VASP, with steps from PET-MAD (12 atoms): 396 s on 8 vCPUs (AMD EPYC).", "a film's single points in VASP, in r²SCAN+rVV10, r²SCAN, PBEsol and the LDA, with Bader's charges by critic2 (12 atoms): 347 s on 8 vCPUs (Intel Xeon).", "a film's one-shot HSE06 single point in VASP, after one in r²SCAN+rVV10 (12 atoms): 202 s on 16 vCPUs (AMD EPYC).", "a film's HSE06 single point in VASP, after one in r²SCAN+rVV10 (12 atoms): 1,543 s on 16 vCPUs (AMD EPYC).", "a crystal's single points in VASP, in r²SCAN+rVV10, r²SCAN, PBEsol and the LDA, with Bader's charges by critic2 (6 atoms): 170 s on 8 vCPUs (Intel Xeon).", "a crystal's one-shot HSE06 single point in VASP, after one in r²SCAN+rVV10, 2 runs (6 atoms): 287 to 464 s each on 16 vCPUs (AMD EPYC, Intel Xeon).", "a crystal's HSE06 single point in VASP, after one in r²SCAN+rVV10, 2 runs (6 atoms): 4,719 to 4,934 s each on 32 vCPUs (AMD EPYC).", "a crystal's single points in VASP, in r²SCAN+rVV10, r²SCAN, PBEsol and the LDA, with Bader's charges by critic2 (6 atoms): 267 s on 16 vCPUs (AMD EPYC)."]}